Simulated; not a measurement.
{"formula": "SrGeO3", "space_group": "P-1", "property": "point defect", "of": {"defect": "Al on Ge's site", "site": ["Ge", "2i", 0.2406, 0.2034, 0.861]}, "method": {"name": "HSE06 supercell at one k-point, with the atoms held where r²SCAN left them after a search in PBEsol, and corrected for its size", "program": "VASP 6.6.1, with our DFT code for the band gap and the permittivities, and pydefect 0.10.1 for the correction"}, "notes": ["This Al has no valence electron left to give once the defect's charge is −1, so at +1 the further holes are on the host's atoms. Only the nearest neighbours are listed, so longer bonds may be left out.", "The remaining notes are on the crystal's structure and ground state.", "The gap in r²SCAN is typically 20 to 30% too narrow, by our tests."], "caution": "Some of these results are doubtful; see the notes after them.", "values": {"host_band_gap_eV": 5.25, "stable_charges": [1, 0, -1], "transition_levels": [{"charges": "+1/0", "above_valence_band_eV": 0.96, "below_conduction_band_eV": 4.29}, {"charges": "0/-1", "above_valence_band_eV": 1.44, "below_conduction_band_eV": 3.81}]}, "structure": {"cell": {"a": 8.664, "b": 9.956, "c": 11.178, "alpha": 73.93, "beta": 89.95, "gamma": 77.87}, "sites": [["Sr", "2i", 0.0681, 0.1484, 0.1562], ["Sr", "2i", 0.1011, 0.1488, 0.5155], ["Sr", "2i", 0.2483, 0.4979, 0.0105], ["Sr", "2i", 0.2486, 0.5023, 0.5087], ["Sr", "2i", 0.4153, 0.8501, 0.3371], ["Sr", "2i", 0.4237, 0.8425, 0.9858], ["Ge", "2i", 0.0032, 0.4952, 0.7507], ["Ge", "2i", 0.1056, 0.7909, 0.2165], ["Ge", "2i", 0.2406, 0.2034, 0.861], ["Ge", "2i", 0.2546, 0.7949, 0.7108], ["Ge", "2i", 0.4, 0.2037, 0.359], ["Ge", "2i", 0.4972, 0.5068, 0.7487], ["O", "2i", 0.0037, 0.5866, 0.86], ["O", "2i", 0.0426, 0.4141, 0.4035], ["O", "2i", 0.0774, 0.8963, 0.635], ["O", "2i", 0.0903, 0.1094, 0.8434], ["O", "2i", 0.1234, 0.6265, 0.178], ["O", "2i", 0.1308, 0.7631, 0.3757], ["O", "2i", 0.1849, 0.3684, 0.7403], ["O", "2i", 0.2308, 0.8965, 0.1409], ["O", "2i", 0.2436, 0.76, 0.8708], ["O", "2i", 0.2507, 0.2393, 0.0035], ["O", "2i", 0.2732, 0.1024, 0.3294], ["O", "2i", 0.3148, 0.6288, 0.6745], ["O", "2i", 0.3675, 0.2398, 0.5009], ["O", "2i", 0.3836, 0.3672, 0.2382], ["O", "2i", 0.4015, 0.8937, 0.6467], ["O", "2i", 0.42, 0.0971, 0.8444], ["O", "2i", 0.4539, 0.5865, 0.3588], ["O", "2i", 0.4949, 0.4154, 0.903]], "relaxed_in": "r²SCAN", "starting_structure": "a measured one from the Crystallography Open Database"}, "ground_state": {"method": "r²SCAN", "program": "our DFT code", "energy_above_hull_meV_per_atom": 0, "magnetic_order": "none"}, "notes_on_the_results": {"notes": ["Charges from +1 to −1 were calculated, in a supercell of 120 atoms whose images lie 11.7 Å apart. There, at one mean-value k-point, away from Γ, VASP relaxed twelve defect structures with PBEsol, and then, with r²SCAN, the best at each charge that the defect held. A relaxation stops, often at its first step in the second functional, once it is predicted to gain under 4 meV more in the first or 8 meV in the second, and that gain is counted. One that runs out of steps may have up to 50 meV left. The size correction (after Kumagai and Oba) uses a static permittivity of 8.2 to 10.4 by axis. Of three sites it is on the one that is lowest at a charge of −1, by 0.02 and 0.09 eV in PBEsol. Its other charges were started only there, and on another site its levels may differ. Of the six sites that Ge has, only three were calculated.", "VASP then ran HSE06 on three of the defect's structures and on the perfect cell, with the atoms held. Those are the states that were stable in r²SCAN or might become so, and the hybrid hasn't tested any other charge. The valence-band top is the perfect cell's highest level, moved by r²SCAN's step from its k-point to the true top, and the gap of 5.2 eV is HSE06's by our DFT code.", "As the Fermi level rises through the gap, the defect's charge goes from +1 to 0, then −1. (+1/0) lies 0.96 eV above the valence-band top and 4.29 eV below the conduction-band bottom. (0/−1) lies 1.44 eV above the valence-band top and 3.81 eV below the conduction-band bottom.", "Counting from the valence-band top, the study from r²SCAN's energies, in the same gap, has (+1/0) at 0.65 eV; (0/−1) at 1.53 eV.", "At a charge of −1, it has 4 O at 1.73 to 1.79 Å, where Ge had 4 O at 1.73 to 1.80 Å. At a charge of 0, with one unpaired electron and 95% of the atoms' spin on two O, it has 4 O at 1.75 Å, where Ge had 4 O at 1.73 to 1.80 Å. At a charge of +1, it has 4 O at 1.70 to 1.79 Å, where Ge had 4 O at 1.73 to 1.80 Å, and lies 0.4 Å off the site, and 2 O atoms have moved 0.6 to 0.8 Å off their sites, and two O have formed a bond of 1.57 Å.", "In the study in r²SCAN, the last hole at a charge of +1 is bound hardly more deeply, if at all, than one that traps itself in the perfect crystal, which gains 0.95 eV with its self-interaction avoided. So it may belong or pass to the host, and that charge may not be stable. HSE06 often makes so wide a gap too narrow, by a few tenths of an eV or, in the widest, by over 2 eV, so levels may lie further from one edge or both than is given, and one just inside the true gap may be missed."], "on_the_method": {"known_error": "Only two deep acceptors' levels were checked, which were 0.06 and 0.13 eV deeper than measured."}}, "run_times": {"this_property": ["Our DFT code, r²SCAN single point (60 atoms, 12 k-points): 23 s on 4 vCPUs (Intel Xeon 6975P-C).", "Our DFT code, HSE06 single point with band energies (60 atoms, 8 k-points, bands at 1 k-point): 7.6 min on 32 vCPUs (Intel Xeon).", "Our DFT code, r²SCAN single point with band energies (60 atoms, 24 k-points, bands at 4 k-points): 90 s on 4 vCPUs (Intel Xeon 6975P-C).", "Our DFT code, r²SCAN DFPT Γ-point phonons, permittivity and Born charges with their ground state (60 atoms, 12 k-points, further k-points of its own for the field's response): 6.8 min on 16 vCPUs (AMD EPYC).", "pydefect, finite-size charge corrections, 13 runs: 2 to 5 s each on 4 vCPUs, summing to 31 s.", "Its runs, timed or not, include those on the perfect crystal, and the semilocal search for the defect's structures."]}}